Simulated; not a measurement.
{"film": "amorphous In–Ga–Zn oxide (In:Ga:Zn = 2:1:3)", "defect": "a proton", "series": "Protons in whole cells of amorphous In–Ga–Zn oxides, from film to film", "method": "Plane-wave PAW DFT in our DFT code, at the one k-point (¼, ¼, ¼) and at the film's own fixed lattice. r²SCAN found the structures, with the middle of a smooth cutoff at 330 eV in the searches and then at 540 eV. HSE06, DD-PBE0 and HISS are single points at those structures, at 510 eV. DD-PBE0 has 1/ε∞ = 0.26 of exact exchange, by the film's calculated ε∞, and HISS is a double range-separated hybrid. An even number of electrons was relaxed without spin, and then tested for a lower magnetic state in r²SCAN, but not in the hybrids. \"HSE06, relaxed\" has each structure converged again in HSE06. The search alone was at the k-point (½, ½, ½). A site is named by the metals about its O in the perfect film. The proton was relaxed from three starts on every O, and from more on the lower ones, with no anneal of the film. The hydride was relaxed in holes throughout the cell, and again about the lowest. A minimum or a hop wasn't kept if its atoms that move over 0.5 Å are 20 or more, and form a chain across the cell, and so join their own images. A glass can relax for good when it's disturbed. So at low or limiting minima the defect was undone and the film relaxed, and any gain of over 0.05 eV was added back there, and at each minimum that is nearer to that film than to the first. That test can miss a gain, so a low site may still owe some of its depth to one. It can also find a gain that a form hadn't taken, which puts that form too high. At −1, H was also searched throughout the cell as a hydroxyl beside two electrons that metals trap, mostly by drawing two metals together as the O between them made way. That search was at (¼, ¼, ¼), and passed over any form whose undoing left the glass itself lower. Each such form has its own correction for images. It had no hops, so how fast it arises is unknown. Hops between those minima were then tried in rounds, the likeliest to carry the flow first, by nudged elastic bands or from guessed saddles, and each saddle was converged and relaxed down both sides. It gets the lesser of their gains, and lies no lower than either. A converged elastic band also joins its own ends, at its top, and a low one that failed to was run longer, with twice the images. A band can step over a narrow saddle or a gain, or pass through a minimum or a hop that spans the cell, and so may join its ends too low. The search paired only minima whose O lie within 3.5 Å in the perfect film, and tried at most two hops between two O. But the film can shift two O together, so a last stage also allowed pairs whose O lie further apart, and any hop that was guessed to be low. It tried those that were likely to lower the way across, in up to six rounds. The long-range barrier is the top of the lowest way that was found from a site to its own periodic image, over the cell's lowest site, without the zero-point energy. The diffusivity D is that of one defect in equilibrium on the whole periodic network, as the mean of three axes. The search aims at the lowest way in any direction, so D is often that of one channel, which repeats from cell to cell. Rates are from harmonic transition-state theory with quantum modes and no thermal expansion, times Skodje and Truhlar's tunnelling factor for a parabolic barrier. A prefactor is one saddle's rate divided by exp(−barrier/kT), so it includes the zero-point energy, which the barrier leaves out. Every method's rate has r²SCAN's prefactor, in which any other mode within 15 cm⁻¹ of zero counts as 15. The modes are the whole cell's, at the search's settings. A site's share of the time includes its vibrations' free energy, and a rate from the lowest site counts only for that site's share. Only the sites and saddles that matter most were converged at 540 eV, and have their own hybrids and modes. The rest keep the search's energies, moved as those moved on average, though a hybrid can reorder them by a few tenths of an eV. A linear fit of ours, of the hybrids' energies to interatomic distances, then picked any further minima of charge +1 that a hybrid might put under the lowest, and up to three of those were converged too. One was passed over if it lay in another relaxed film, or if its own or a neighbour's undoing showed a gain in r²SCAN, or by that fit one of over half its depth in a hybrid. No value is the fit's. It also picked saddles to converge, where their assumed heights made a hybrid's way across seem too low or too high. A step's free energy is never taken as lower than that of either end. Where unconverged minima more than halved D in that way, the weightiest were converged too. A missed hop would make D too low, and a missed deeper site too high. A real film also has rarer and deeper sites than one cell, and other defects that trap, so fewer defects should move more slowly there. A formation energy has the Fermi level at the same method's conduction edge, with the atoms at rest, counts O from ½O₂ and H from ½H₂, and has Kumagai and Oba's correction for a charge's images, as the mean over the cell's converged structures at that charge. The level is the Fermi level at which the lowest forms that were found at the two charges tie, wherever they lie in the cell. It's counted from that edge, so one in the gap is negative. D at the edge is for the Fermi level at the conduction edge, if the proton freely becomes the cell's lowest hydride or, where that was searched, its lowest hydroxyl beside two trapped electrons, which are assumed not to move. It counts H's own three modes in each. A hydride can in fact hop, which may raise it by several decades where the (+1/−1) level is in the gap, while a lower form at −1 would lower it. In, Ga and Zn count as bonded to O within 2.65, 2.35 and 2.5 Å, and to H within 2.45, 2.2 and 2.25. A bond to O is broken or made if it passes that by 0.15 Å on both sides.", "film's_making": "The film is modelled by 7 cubic, periodic and stoichiometric cells of 162 atoms, with no surface and no hydrogen of their own. A learned potential cooled each from a melt, at 10 K/ps from 1,900 to 700 K, at no pressure. 3 more of this film's cells were dropped for beginning to crystallise. r²SCAN relaxed the cells to zero pressure, though a cube keeps a shear stress of about 1 GPa, and aged them: it put a vacancy (neutral, and +2) or a proton at each O, or a hydride beside each metal atom, relaxed, undid that and relaxed again, and kept any form that was over 0.04 eV lower with no O–O or metal–metal bond. A wider search can still find lower ones. A sputtered or ALD film isn't made so, and its structure may differ.", "known_errors": "In six cells of different compositions, r²SCAN's search went on with more starts at every O and about 70% more hops, but within its limits on which minima it pairs. That moved the barrier by at most 0.04 eV (3%), and D at 300 °C by at most 0.4 of a decade. An anneal by a learned potential, of 32 ps at up to 900 K, then led to a deeper site in two, by 0.12 and 0.18 eV (9 and 15% of the barrier, and about a decade in D), or in all six, by up to 0.5, if changes that span the cell count. In 14 cells the lowest site and the two weightiest saddles were converged again in a cell eight times as large, in r²SCAN at the lower cutoff and with no new search. The heights of 27 saddles moved by 0.12 eV (root mean square; 9% of the mean barrier), and by up to 0.3, while 1 didn't converge. None of those cells was of lowered density. Some of a site's depth in a hybrid may be a gain of the film's that r²SCAN lacks. The remaining tests were of single hops in such films. At the full cutoff and with opposite finite differences, 12 hops' r²SCAN prefactors moved by 0.08 of a decade (root mean square; 20%), but the harmonic approximation itself wasn't tested. At the same structures, 31 r²SCAN barriers differed in VASP by 0.05 eV (root mean square; 6%). Against the RPA at the same structures, 36 barriers of defects with H were on average 12% lower in r²SCAN, and 7 to 8% in HSE06 and DD-PBE0, while HISS's scattered by 12%. For 24 of bare vacancies, the root mean square difference was 5% in HSE06 and DD-PBE0, 10% in r²SCAN and 14% in HISS.", "lab_check": "For H⁺ in crystalline In₂O₃, HSE06's diffusivity at 450 °C was 6 times the measured one, within our bar of 30 times, but its activation energy was 44% (0.21 eV) too high, which misses our bar of 25%. In amorphous InGaZnO₄, HSE06's diffusivity (a geometric mean of eight cells) was off from four measured ones by a factor of 12 (from the logarithms' root mean square), within the bar of 30, being about 12 times too low at 100 °C and 19 times too high at 400. Its activation energy was 54% (0.44 eV) over the slope through those four, which misses the bar of 25%, and the other methods' were 46 to 68% over. The search was widened after the first comparison, in which HSE06 had a factor of 14 and 61%. The four are from one study, by way of a later paper's figure, of films rich in H whose ratio we took to be 1:1:1, and don't lie on one line: deuterium's slope up to 200 °C is 0.89 eV, and H's from 300 °C is 1.29. In crystalline ZnO, where we set no bar as measured slopes disagree, HSE06's diffusivity at 300 °C was about 85 times two measured ones, which traps may lower. Models of films' anneals and transistors' drift that were built on like calculations have missed their tests against measurements.", "cell": {"name": "cell 6", "atoms": "In24 Ga12 Zn36 O90", "side_Å": 12.56, "film's_density_g/cm³": 6.06, "defects_per_cm³": "5e+20"}, "search": "408 relaxations and 367 tried hops (7 of them in the last stage) gave 332 minima and 277 saddles that were kept. Of those, 5 sites and 11 tops were converged at 540 eV and kept, which in r²SCAN at 300 °C have 100% of the defect's time and 81% of the resistance. The main ones are given.", "lowest_sites": [{"site": "O 145 (InGaZn2)", "hydrogen": [{"nearest_O_Å": 0.974, "next_O_Å": 1.96, "between_those_O_Å": 2.8, "nearest_O's_metals": "Zn at 2.03 Å (4 O), Zn at 2.19 Å (6 O), In at 2.27 Å (6 O)", "Bader_charge_e": 0.59}], "film's_change": {"furthest_move": "Zn by 0.45 Å", "bonds_broken": "1 Ga–O"}, "over_the_lowest_eV": {"r²SCAN": 0.0, "HSE06": 0.0, "DD-PBE0": 0.0, "HISS": 0.0, "HSE06, relaxed": 0.0}, "share_of_the_defect's_time_in_r²SCAN": {"100 °C": "66%", "400 °C": "29%"}}, {"site": "O 143 (In3Zn)", "hydrogen": [{"nearest_O_Å": 1.008, "next_O_Å": 1.57, "between_those_O_Å": 2.58, "nearest_O's_metals": "In at 2.09 Å (6 O), In at 2.10 Å (6 O)", "Bader_charge_e": 0.62}], "film's_change": {"furthest_move": "In by 1.30 Å", "move_over_0.5_Å": "1 In, 2 Zn, 1 Ga and 1 O", "bonds_broken": "2 In–O, 1 Ga–O and 3 Zn–O", "bonds_made": "1 In–O, 2 Ga–O and 2 Zn–O"}, "over_the_lowest_eV": {"r²SCAN": 0.12, "HSE06": 0.06, "DD-PBE0": 0.07, "HISS": 0.1, "HSE06, relaxed": 0.05}, "share_of_the_defect's_time_in_r²SCAN": {"100 °C": "3%", "400 °C": "5%"}}, {"site": "O 145 (InGaZn2)", "hydrogen": [{"nearest_O_Å": 0.974, "next_O_Å": 2.0, "between_those_O_Å": 2.84, "nearest_O's_metals": "Zn at 2.00 Å (4 O), In at 2.26 Å (6 O), Ga at 2.27 Å (6 O)", "Bader_charge_e": 0.6}], "film's_change": {"furthest_move": "Zn by 1.06 Å", "move_over_0.5_Å": "2 Zn", "bonds_broken": "3 Zn–O", "bonds_made": "2 Zn–O"}, "over_the_lowest_eV": {"r²SCAN": 0.13, "HSE06": 0.17, "DD-PBE0": 0.18, "HISS": 0.28, "HSE06, relaxed": 0.17}, "share_of_the_defect's_time_in_r²SCAN": {"100 °C": "26%", "400 °C": "50%"}}], "lowest_way_across_in_r²SCAN": {"steps": 11, "sites": "O 104 (InGaZn2), O 139 (In2Zn2), O 128 (Zn4), O 111 (InZn3), O 140 (InZn3), O 120 (InZn3), O 141 (InGaZn2), O 104 (InGaZn2)"}, "limiting_steps": [{"step": "the proton turns on its O", "top": "a saddle", "sites": ["InZn3"], "H_moves_Å": 2.16, "film's_change": {"furthest_move": "Zn by 0.42 Å", "bonds_made": "1 Zn–O"}, "hydrogen": [{"nearest_O_Å": 0.969, "next_O_Å": 2.23, "between_those_O_Å": 3.08, "nearest_O's_metals": "Zn at 2.06 Å (4 O), In at 2.17 Å (6 O), Zn at 2.25 Å (5 O)", "Bader_charge_e": 0.54}], "atoms_within_3.5_Å_of_the_moving_H_xyz": "H 0.00 0.00 0.00; O -0.05 -0.75 -0.61; Zn 1.48 1.50 0.10; Zn -2.09 0.21 -0.72; O 0.94 0.77 1.87; O -2.00 0.43 1.27; Zn -0.12 -0.69 2.42; In 1.74 -1.86 -0.08; Zn -0.05 -1.11 -2.63; O 2.88 0.02 0.23; O -1.83 2.23 -0.83; O 1.39 1.97 -1.81; O -1.83 -0.36 -2.65; O 1.59 -2.04 2.07; O -1.48 -2.11 2.20", "imaginary_wavenumber_cm⁻¹": 146, "over_the_lowest_site_eV": {"r²SCAN": 1.39, "HSE06": 1.47, "DD-PBE0": 1.48, "HISS": 1.57, "HSE06, relaxed": 1.48}, "prefactor_from_r²SCAN's_lowest_site_THz": {"100 °C": 200.0, "200 °C": 160.0, "300 °C": 150.0, "400 °C": 140.0}, "share_of_the_network's_resistance_in_r²SCAN": {"100 °C": "42%", "400 °C": "18%"}}, {"step": "the proton turns on its O", "top": "a saddle", "sites": ["In2Zn2"], "H_moves_Å": 2.2, "film's_change": {"furthest_move": "O by 0.30 Å"}, "hydrogen": [{"nearest_O_Å": 0.965, "next_O_Å": 2.38, "between_those_O_Å": 3.11, "nearest_O's_metals": "In at 2.16 Å (6 O), In at 2.21 Å (6 O)", "Bader_charge_e": 0.51}], "atoms_within_3.5_Å_of_the_moving_H_xyz": "H 0.00 0.00 0.00; O -0.95 0.13 0.10; Zn 1.89 0.23 -0.66; O 1.27 -1.46 -1.38; In -1.25 -1.26 1.72; In -1.89 0.03 -1.89; O 2.42 0.83 1.17; O 0.69 -0.65 2.70; O 1.42 1.05 -2.38; Zn 0.06 -2.89 -1.03; O -0.07 -2.92 1.01; Zn 1.30 2.31 1.62; O 1.04 3.03 -0.24; O -1.63 -2.01 -2.04; O -1.68 2.10 -1.98; In -2.45 2.02 1.39; O -2.18 0.41 2.71", "imaginary_wavenumber_cm⁻¹": 329, "over_the_lowest_site_eV": {"r²SCAN": 1.42, "HSE06": 1.5, "DD-PBE0": 1.51, "HISS": 1.62, "HSE06, relaxed": 1.49}, "prefactor_from_r²SCAN's_lowest_site_THz": {"100 °C": 640.0, "200 °C": 510.0, "300 °C": 460.0, "400 °C": 430.0}, "share_of_the_network's_resistance_in_r²SCAN": {"100 °C": "31%", "400 °C": "9%"}, "sets_the_barrier_in": ["HSE06", "DD-PBE0", "HSE06, relaxed"]}, {"step": "the proton moves to another O", "top": "a saddle", "sites": ["InZn2", "Zn4"], "H_moves_Å": 2.76, "film's_change": {"furthest_move": "Zn by 0.83 Å", "move_over_0.5_Å": "2 Zn", "bonds_broken": "1 In–O and 1 Zn–O", "bonds_made": "2 Zn–O"}, "hydrogen": [{"nearest_O_Å": 1.234, "next_O_Å": 1.24, "between_those_O_Å": 2.47, "nearest_O's_metals": "Zn at 1.96 Å (4 O), Zn at 2.10 Å (5 O), In at 2.22 Å (6 O)", "Bader_charge_e": 0.6}], "atoms_within_3.5_Å_of_the_moving_H_xyz": "H 0.00 0.00 0.00; O -1.21 0.04 -0.26; O 1.19 -0.02 0.36; Zn -0.92 1.87 0.39; Zn 0.82 -1.94 0.42; Zn 1.55 1.11 1.98; O -0.08 -1.83 2.06; In -1.39 -0.77 -2.32; O -0.28 1.79 2.26; Zn -0.58 -0.19 2.86; Zn 2.88 0.35 -0.55; O 0.56 -1.31 -2.64; Zn -2.96 -0.32 0.83; O 0.39 3.08 -0.51; Zn 0.85 2.00 -2.32; O -0.83 1.27 -3.07", "imaginary_wavenumber_cm⁻¹": 1047, "over_the_lowest_site_eV": {"r²SCAN": 1.67, "HSE06": 1.77, "DD-PBE0": 1.8, "HISS": 2.03, "HSE06, relaxed": 1.77}, "prefactor_from_r²SCAN's_lowest_site_THz": {"100 °C": 15000.0, "200 °C": 4100.0, "300 °C": 2000.0, "400 °C": 1200.0}, "share_of_the_network's_resistance_in_r²SCAN": {"100 °C": "4%", "400 °C": "14%"}}, {"step": "the proton moves to another O", "top": "a saddle", "sites": ["InGaZn2", "InGaZn2"], "H_moves_Å": 2.43, "film's_change": {"furthest_move": "O by 0.36 Å", "bonds_broken": "1 Zn–O"}, "hydrogen": [{"nearest_O_Å": 1.203, "next_O_Å": 1.27, "between_those_O_Å": 2.47, "nearest_O's_metals": "In at 2.09 Å (6 O), Zn at 2.15 Å (5 O), Zn at 2.16 Å (4 O)", "Bader_charge_e": 0.58}], "atoms_within_3.5_Å_of_the_moving_H_xyz": "H 0.00 0.00 0.00; O 0.12 -0.78 0.91; O -0.18 0.79 -0.98; Zn -1.92 -0.11 0.99; Ga -0.23 -1.63 -1.46; Zn 0.06 2.16 0.42; O -1.95 -1.12 -0.76; Ga 1.73 0.80 -1.53; O 2.01 1.44 0.34; O 1.47 -1.03 -1.82; In 2.01 -0.39 1.71; O -1.65 1.84 1.40; In -2.16 0.27 -2.42; Zn -0.55 -1.99 2.56", "imaginary_wavenumber_cm⁻¹": 988, "over_the_lowest_site_eV": {"r²SCAN": 1.42, "HSE06": 1.45, "DD-PBE0": 1.47, "HISS": 1.52, "HSE06, relaxed": 1.46}, "prefactor_from_r²SCAN's_lowest_site_THz": {"100 °C": 2800.0, "200 °C": 1100.0, "300 °C": 610.0, "400 °C": 420.0}, "share_of_the_network's_resistance_in_r²SCAN": {"100 °C": "8%", "400 °C": "12%"}, "sets_the_barrier_in": ["r²SCAN"]}, {"step": "the proton moves to another O", "top": "a saddle", "sites": ["In3Zn", "In3Ga"], "H_moves_Å": 0.87, "film's_change": {"furthest_move": "O by 0.80 Å", "move_over_0.5_Å": "3 O, 1 Ga and 2 Zn", "bonds_broken": "2 Ga–O and 1 Zn–O", "bonds_made": "1 Ga–O and 2 Zn–O"}, "hydrogen": [{"nearest_O_Å": 1.222, "next_O_Å": 1.23, "between_those_O_Å": 2.34, "nearest_O's_metals": "In at 2.06 Å (6 O), In at 2.21 Å (6 O), In at 2.36 Å (6 O)", "Bader_charge_e": 0.57}], "atoms_within_3.5_Å_of_the_moving_H_xyz": "H 0.00 0.00 0.00; O -0.02 0.45 1.13; O 0.61 -0.71 -0.80; In 0.56 -1.68 1.09; In 1.91 0.98 -0.13; O -1.95 0.45 -0.97; In -1.10 -1.39 -1.79; O 0.90 1.80 -1.78; In -1.96 0.96 1.62; O -1.36 -2.37 0.35; In -1.07 2.40 -1.25; O 2.73 -0.77 1.02; O -1.25 3.00 0.83", "over_the_lowest_site_eV": {"r²SCAN": 1.65, "HSE06": 1.6, "DD-PBE0": 1.61, "HISS": 1.6, "HSE06, relaxed": 1.59}, "share_of_the_network's_resistance_in_r²SCAN": {"100 °C": "1%", "400 °C": "6%"}, "sets_the_barrier_in": ["HISS"]}], "long-range_barrier_eV": {"r²SCAN": 1.42, "HSE06": 1.5, "DD-PBE0": 1.51, "HISS": 1.6, "HSE06, relaxed": 1.49}, "its_range_across_methods": {"eV": 0.17, "percent_of_their_mean": 11}, "that_barrier_plus_the_lowest_site's_formation_energy_eV": {"r²SCAN": -0.09, "HSE06": 0.1, "DD-PBE0": 0.44, "HISS": 0.45, "HSE06, relaxed": 0.12}, "level_(+1/−1)_between_the_lowest_forms,_with_H⁻_alone_at_−1,_from_the_conduction_edge_eV": {"r²SCAN": 1.26, "HSE06": 1.18, "DD-PBE0": 0.84, "HISS": 0.85, "HSE06, relaxed": 1.15}, "that_level_with_the_lower_of_H⁻_and_a_hydroxyl_beside_two_trapped_electrons_eV": {"r²SCAN": 1.16, "HSE06": 0.98, "DD-PBE0": 0.66, "HISS": 0.72, "HSE06, relaxed": 0.95}, "methods_agree_on_that_one's_sign": true, "note_on_it": "In r²SCAN and HSE06 it rests on a shallow trap, whose electrons the band may take in a larger cell.", "diffusivity": {"100 °C": {"log10_of_D_in_cm²/s": {"r²SCAN": -19.2, "HSE06": -20.1, "DD-PBE0": -20.2, "HISS": -20.8, "HSE06, relaxed": -20.1}, "range_in_decades": 1.5, "log10_of_D_at_the_edge": "the same", "proton's_over_deuteron's_in_r²SCAN": 1.9}, "200 °C": {"log10_of_D_in_cm²/s": {"r²SCAN": -15.4, "HSE06": -16.1, "DD-PBE0": -16.2, "HISS": -16.6, "HSE06, relaxed": -16.1}, "range_in_decades": 1.2, "log10_of_D_at_the_edge": "the same", "proton's_over_deuteron's_in_r²SCAN": 1.8}, "300 °C": {"log10_of_D_in_cm²/s": {"r²SCAN": -13.0, "HSE06": -13.5, "DD-PBE0": -13.5, "HISS": -13.9, "HSE06, relaxed": -13.5}, "range_in_decades": 1.0, "log10_of_D_at_the_edge": "the same", "proton's_over_deuteron's_in_r²SCAN": 1.8}, "400 °C": {"log10_of_D_in_cm²/s": {"r²SCAN": -11.3, "HSE06": -11.7, "DD-PBE0": -11.7, "HISS": -12.1, "HSE06, relaxed": -11.6}, "range_in_decades": 0.8, "log10_of_D_at_the_edge": "the same", "proton's_over_deuteron's_in_r²SCAN": 1.7}}, "Arrhenius_fit_of_D": {"activation_energy_eV": {"r²SCAN": 1.32, "HSE06": 1.41, "DD-PBE0": 1.42, "HISS": 1.45, "HSE06, relaxed": 1.42}, "log10_of_D0_in_cm²/s": {"r²SCAN": -1.4, "HSE06": -1.1, "DD-PBE0": -1.1, "HISS": -1.2, "HSE06, relaxed": -1.0}}, "notes": ["The defect was undone at 42 minima of charge +1, and the film gained under 0.05 eV at each.", "At 2 of these sites and saddles the modes failed, or didn't suit a minimum or a saddle, so the others' stand in."], "run_times": ["rough r²SCAN relaxations of a search, in our DFT code, 48 runs (162 atoms): 39 to 187 s each on 4 vCPUs (AMD EPYC, Intel Xeon).", "rough r²SCAN searches for saddles, from guesses or nudged elastic bands, with their descents, in our DFT code, 150 runs (163 atoms): 99 to 4,357 s each on 4 vCPUs (AMD EPYC, Intel Xeon).", "rough r²SCAN searches for saddles, from guesses or nudged elastic bands, with their descents, in our DFT code, 7 runs (163 atoms): 142 to 439 s each on 8 vCPUs (AMD EPYC).", "r²SCAN relaxation and single point, in our DFT code, 5 runs (163 atoms): 154 to 461 s each on 8 vCPUs (AMD EPYC, Intel Xeon).", "single points in HSE06, DD-PBE0, HISS, with the search for lower states, in our DFT code, 16 runs (163 atoms): 39 to 56 s each on one H100.", "HSE06 relaxation and single point, in our DFT code, 5 runs (163 atoms): 22 to 27 s each on one H100.", "the whole cell's rough r²SCAN force constants, by finite differences, in our DFT code, 12 runs (163 atoms): 5,136 to 22,070 s each on 4 vCPUs (AMD EPYC, Intel Xeon).", "the whole cell's rough r²SCAN force constants, by finite differences, in our DFT code, 4 runs (163 atoms): 136 to 147 s each on one H100.", "r²SCAN saddle search and single point, in our DFT code, 11 runs (163 atoms): 264 to 645 s each on 8 vCPUs (Intel Xeon).", "HSE06 saddle search and single point, in our DFT code, 11 runs (163 atoms): 27 to 40 s each on one H100.", "the molecule H₂ in each method, in our DFT code (2 atoms): 46 s on one H200."]}